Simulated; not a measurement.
{"formula": "Rb2YUTe4", "space_group": "P2/m", "property": "band gap", "method": {"name": "HSE06, without phonons or spin–orbit coupling", "program": "dft", "known_error": "We have no test on such magnets, and in our tests on four magnetic dioxides of actinides HSE06 missed the measured gap by 0.3 eV on average."}, "notes": ["Whether the gap is direct is judged in the zone of the magnetic cell, which is twice as large as the crystal's primitive cell and folds its bands.", "Spin–orbit coupling, which is left out, splits the 5f bands of uranium, and may change this gap markedly.", "HSE06 with spin–orbit coupling isn't set up here for magnets.", "The remaining notes are on the crystal's structure and ground state.", "A partly filled 5f shell has several states in r²SCAN, and a calculation can end in one that is up to 0.1 eV per atom above the lowest, with another gap and another ranking of the magnetic orders.", "The ground state's moments on uranium are the spins alone, without the orbital moments that spin–orbit coupling brings. The real moments on uranium, and their order, may be quite different, or they may vanish.", "The ground state's two gaps alone don't show whether spin–orbit coupling has inverted the bands.", "r²SCAN+rVV10 can choose the wrong magnetic order, or give one to a crystal that really has none."], "caution": "Some of these results are doubtful; see the notes after them.", "structure": {"cell": {"a": 7.903, "b": 4.557, "c": 8.835, "beta": 107.29}, "sites": [["Rb", "1a", 0, 0, 0], ["Rb", "1e", 0.5, 0.5, 0], ["Y", "1f", 0, 0.5, 0.5], ["U", "1g", 0.5, 0, 0.5], ["Te", "2m", 0.2281, 0, 0.7033], ["Te", "2n", 0.2577, 0.5, 0.2936]], "relaxed_in": "r²SCAN+rVV10", "starting_structure": "a calculated one from the Alexandria database"}, "values": {"band_gap_eV": 1.34, "gap_type": "direct", "least_direct_gap_eV": 1.34, "band_gap_with_spin_orbit_eV": null}, "ground_state": {"method": "r²SCAN+rVV10", "program": "dft", "energy_above_hull_meV_per_atom": 3, "band_gap_eV": 0.38, "band_gap_with_spin_orbit_eV": 0.18, "magnetic_order": "antiferromagnetic"}, "notes_on_the_results": {"notes": ["HSE06's state is the lower of two that were found with the d or f orbitals filled differently, by 1 meV per atom."]}, "run_times": {"this_property": ["HSE06 single point with band energies, 2 runs (16 atoms, 18 k-points, bands at 6 k-points, spin-polarised): 15 to 32 min each on 32 vCPUs (Intel Xeon).", "PBEsol+U single point, 2 runs (16 atoms, 6 k-points, spin-polarised): 43 to 78 s each on 4 vCPUs (Intel Xeon).", "PBEsol+U search for the lowest filling of the orbitals (16 atoms, 6 k-points, spin-polarised, light settings): 5.7 min on 4 vCPUs (Intel Xeon).", "Together these used 26 vCPU-hours."]}}